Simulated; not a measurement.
{"formula": "Cu2TiIn", "space_group": "Fm-3m", "property": "shifts of the vibrations at Γ with pressure", "method": {"name": "harmonic modes at Γ, from force constants by perturbation theory in r²SCAN, in cells with 2% less and more volume, with the shape and atoms relaxed", "program": "The DFT code, with our own scripts for the modes and their slopes", "known_error": "In our only test on a metal, Sb, the slope was nearly twice the measured one, while in 14 insulators without moments, half of 62 measured slopes, all under 10 cm⁻¹ per GPa, were met within 0.4."}, "notes": ["A Grüneisen parameter is −d ln ν/d ln V, and a slope is that times the frequency over the bulk modulus, both at zero pressure and 0 K.", "In our tests, two codes' Grüneisen parameters differed by up to 0.15 for lines above 170 cm⁻¹, and mostly by up to 0.4 for those from 90 to 150, and none under 90 was compared. For a line near 90 cm⁻¹ that pressure softens fast, they were −5.9 and −4.4.", "In our tests on 20 non-magnetic metals in r²SCAN, 1.5 times the k-points along each axis changed the highest line's Grüneisen parameter by 3% or less in 18, and by 10 and 14% in the other two.", "The k-points can move a metal's low modes far: in our tests a denser mesh raised one by half in one metal, and made a large imaginary one real in another."], "caution": "Some of these results are doubtful; see the notes after them.", "structure": {"cell": {"a": 6.198}, "sites": [["Cu", "8c", 0.25, 0.25, 0.25], ["Ti", "4a", 0, 0, 0], ["In", "4b", 0.5, 0.5, 0.5]], "relaxed_in": "r²SCAN", "starting_structure": "a measured one from the Crystallography Open Database"}, "values": {"highest_mode_slope_cm-1_per_GPa": 3.5, "highest_mode_gruneisen_parameter": 2.13, "least_gruneisen_parameter_of_modes_from_50_cm-1": 1.93, "modes": [{"frequency_cm-1": 138, "symmetry": "T2g", "allowed_in": "Raman", "gruneisen_parameter": 2.4, "slope_cm-1_per_GPa": 2.5, "kinetic_energy_and_motion": "Cu 100%"}, {"frequency_cm-1": 181, "symmetry": "T1u", "allowed_in": "infrared", "gruneisen_parameter": 1.93, "slope_cm-1_per_GPa": 2.6, "kinetic_energy_and_motion": "In 59%, Cu 36%"}, {"frequency_cm-1": 221, "symmetry": "T1u", "allowed_in": "infrared", "gruneisen_parameter": 2.13, "slope_cm-1_per_GPa": 3.5, "kinetic_energy_and_motion": "Ti 79%, Cu 20%"}], "bulk_modulus_GPa": 134}, "ground_state": {"method": "r²SCAN", "program": "dft", "energy_above_hull_meV_per_atom": 3, "magnetic_order": "none"}, "notes_on_the_results": {"notes": ["If it's really a metal, free electrons largely hide the infrared lines.", "A separate calculation of its harmonic spectrum, by frozen waves, found no imaginary mode at its own wavevectors."]}, "run_times": {"this_property": ["r²SCAN relaxation in a fixed cell, 3 runs (4 atoms, 15×15×15 k-mesh, 1 step): 10 to 12 s each on 4 vCPUs (AMD EPYC), summing to 33 s.", "r²SCAN DFPT Γ-point phonons with their ground state, 3 runs (4 atoms, 15×15×15 k-mesh): 97 s to 2.4 min each on 16 vCPUs (AMD EPYC), summing to 5.9 min.", "Together these used 97 vCPU-minutes."]}}